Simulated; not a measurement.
{"title": "Dissociative adsorption, on bare monoclinic HfO₂(-111): SiH₃(NiPr₂) dissociates at its bond to NiPr₂", "sort": "dissociative adsorption", "process": "Steps of this sort occur in chemical vapour and atomic layer deposition. These molecules and this surface are one of many combinations that were calculated for comparison, and need not be a working process.", "equation": "SiH₃(NiPr₂) → SiH₃* + NiPr₂*", "notation": "A star marks what is bound to the surface. NiPr₂ is diisopropylamido.", "surface": "bare monoclinic HfO₂(-111)", "molecules": ["SiH₃(NiPr₂), (diisopropylamino)silane (DIPAS)"], "series": [{"series": "on several surfaces: SiH₃(NiPr₂) dissociates at its bond to NiPr₂", "what_changes": "the surface", "here": "bare monoclinic HfO₂(-111)"}, {"series": "on bare monoclinic HfO₂(-111): SiH₃L dissociates at its bond to L", "what_changes": "the ligand L", "here": "NiPr₂"}], "method": {"slab": "The slab was cut from the bulk crystal, with 3 trilayers, of which the lowest is held. Its back is bare and relaxed. The cell has r²SCAN+rVV10's own lattice constants. For this record DFT relaxed all but the 36 held atoms of the slab's 108 (Hf₃₆O₇₂), in a periodic cell of 11.87 by 12.09 Å at 114° (1.31 nm²) that is 27.5 Å high. Any DFT that went into making the slab beforehand, as for its lattice constants, was done in our DFT code, another plane-wave PAW code.", "dft": "Plane-wave PAW DFT in VASP 6.6.1, with a cutoff of 500 eV, the Γ point alone, Gaussian smearing of 0.01 eV and a dipole correction. Each gas is one molecule in a box, at the same cutoff. The PAW datasets are VASP's C_GW_new, H_GW, Hf_sv_GW, N_GW_new, O_GW_new and Si, whose projectors are applied in real space on slabs. Structures were converged on r²SCAN+rVV10's own forces, to 0.03 eV/Å unless a doubt says otherwise, by our optimiser, in which a learned potential only chooses the next point. Each energy is then a single point from a fresh start, with its total moment held at a whole number. Where a closed shell on a slab had orbitals that polarise easily, or a narrow gap, a start with opposed moments was tried too, and a triplet if that won, if the gap was narrow or, in r²SCAN+rVV10, if one atom had filled and empty levels close together. A molecule with a small gap was tried at other total moments. Other methods began from r²SCAN+rVV10's moments, and on a slab kept an open shell's total. The lowest state is given, and that search can miss a lower one. The values in HSE06-D3(BJ), rev-vdW-DF2 and RPBE are such single points on r²SCAN+rVV10's structures, and not those methods' own minima or saddles. RPBE has no dispersion term, so can put a state that dispersion binds, as it does a large adsorbed molecule, far too high. Short launches in RPBE start each run, seed its spins, and print the charges of r²SCAN+rVV10's orbitals, which they then hold still. Their energies and forces, of which VASP can warn, aren't used.", "search": "Paths were searched with the potential PET-MAD (PET-MAD-S 1.6, learned from r²SCAN without spin), with D3(BJ) added. From 8 choices of reacting atoms it relaxed 218 poses with the bonds half made, tried to climb from 41 of them to saddles, and drove the bonds from 20 other starts, and found 10 paths, repeats included. The choices were of these sorts: with the molecule's Si brought to an O atom bonded to two Hf, and its N to a Hf atom bonded to six O, across the bond between those; with the molecule's Si brought to an O atom bonded to two Hf, and its N to a Hf atom bonded to six O; with the molecule's Si brought to an O atom bonded to three Hf, and its N to a Hf atom bonded to six O, across the bond between those; with the molecule's Si brought to an O atom bonded to three Hf, and its N to a Hf atom bonded to six O; with the molecule's Si brought to an O atom bonded to four Hf, and its N to a Hf atom bonded to six O; with the molecule's Si brought to an O atom bonded to four Hf, and its N to a Hf atom bonded to six O, across the bond between those. A second learned potential made 185 further searches for saddles and relaxed 200 poses of the adsorbed gas. The path that is given began as the second potential's proposal. 7 of the lowest paths were then tried in DFT. The record gives one that runs downhill from the gas if there is one, and otherwise the lowest, preferring those without side reactions. Each saddle has a negative curvature in DFT, and was followed down on both sides. A lower path, or another reaction altogether, may exist. Any barrier between the gas and the path's start wasn't searched for in DFT.", "zero_point_terms": "They are harmonic, from the vibrations of 17 atoms at and around the reacting bonds, with all the others held. Each is for r²SCAN+rVV10's own states, and needn't suit a method whose value is between others. None is given for a value whose free molecule isn't wholly among those atoms. DFT's are from central differences of 0.03 Å, which soften the turning of an X–H, so that a free H₂'s or HF's reads up to about 200i cm⁻¹. "}, "known_errors": ["This sort of step missed our check against measurements. Against 2 measured activation energies of water's and methanol's sticking on Si(001), with zero-point terms added, r²SCAN+rVV10 was off by 0.45 eV on average (123% of their mean size), and too low in each. On the same structures the error was 0.27 eV (74%) in HSE06-D3(BJ), 0.33 eV (92%) in rev-vdW-DF2, 0.15 eV (40%) in RPBE. An apparent activation energy of sticking is only a rough measure of the saddle's energy from the gas. No precursor was checked. These checks, and any counts of repeated searches, are from calculations in our DFT code, another code. On our DFT code's structures for 81 cases, VASP's barriers and energies differed from that code's by a mean 0.016 eV in r²SCAN+rVV10 (1.4% of their mean size), by 0.009 eV or less in HSE06-D3(BJ) and RPBE (under 1%), and by 0.031 eV in rev-vdW-DF2 (3%). In the 38 quickest of 64 cases that were repeated whole, r²SCAN+rVV10's values differed by a median 0.013 eV (1%). But three of those searches ended with another path or site, and had values up to fourfold, or 1.5 eV, apart.", "In 97 random steps of this kind, searched with one potential, a second search with twice the tries found a path more than 0.1 eV lower, or one with no barrier, in 16, where barriers averaged 0.9 eV. Three slower ones hadn't ended, and neither search can find a mechanism that wasn't among its routes.", "In our DFT code, a finer k-mesh moved barriers and reaction energies by under 0.01 eV on average (under 1%), and by 0.17 eV at most.", "Energies are electronic ones, extrapolated to no smearing, with no zero-point, thermal or entropy terms and no spin–orbit coupling. They hold for this slab and coverage, and the slab's size wasn't varied for this case."], "reacting_bonds": {"site_and_mechanism": "with the molecule's Si brought to an O atom bonded to two Hf, and its N to a Hf atom bonded to six O, across the bond between those", "bonds_to_form": ["Si109–O107", "N116–Hf97"], "bonds_to_break": ["Si109–N116"], "bonds_free_to_break_or_stay": ["O107–Hf97"]}, "outcome": "One saddle was found on the path.", "values": [{"quantity": "barrier", "definition": "The energy of the saddle less that of the path's start.", "eV": {"r²SCAN+rVV10": 0.07, "HSE06-D3(BJ)": 0.08, "rev-vdW-DF2": 0.06, "RPBE": -0.03}, "agreement": "The slab's 3 methods with dispersion span 0.02 eV.", "zero_point_term_to_add_eV": {"r²SCAN+rVV10": -0.01}}, {"quantity": "saddle's energy from the gas", "definition": "The energy of the saddle less that of the reactants apart. It's negative where the saddle lies below the gas's level.", "eV": {"r²SCAN+rVV10": -1.41, "HSE06-D3(BJ)": -1.55, "rev-vdW-DF2": -1.08, "RPBE": 0.93}, "agreement": "The slab's 3 methods with dispersion agree on the sign, and span 0.47 eV, or 33% of r²SCAN+rVV10's value. RPBE, without dispersion, has the opposite sign to r²SCAN+rVV10."}, {"quantity": "reverse barrier", "definition": "The energy of the saddle less that of the path's end.", "eV": {"r²SCAN+rVV10": 0.02, "HSE06-D3(BJ)": 0.02, "rev-vdW-DF2": 0.03, "RPBE": 0.07}, "agreement": "The slab's 3 methods with dispersion span 0.01 eV.", "zero_point_term_to_add_eV": {"r²SCAN+rVV10": -0.01}}, {"quantity": "largest rise", "definition": "Each method's own largest rise from one state to a later one, between the reactants and the products, among the states that it calculated. In r²SCAN+rVV10 it's from the path's start to the saddle.", "eV": {"r²SCAN+rVV10": 0.07, "HSE06-D3(BJ)": 0.08, "rev-vdW-DF2": 0.06, "RPBE": 0.96}, "agreement": "The slab's 3 methods with dispersion span 0.02 eV.", "zero_point_term_to_add_eV": {"r²SCAN+rVV10": -0.01}}, {"quantity": "adsorption energy", "definition": "The energy of the path's start less that of the reactants apart. It's negative where the gas binds. In that state O107–Si109 formed already, though none of the step's bonds has parted. Only places near the reacting sites were searched.", "eV": {"r²SCAN+rVV10": -1.49, "HSE06-D3(BJ)": -1.62, "rev-vdW-DF2": -1.14, "RPBE": 0.96}, "agreement": "The slab's 3 methods with dispersion agree on the sign, and span 0.48 eV, or 32% of r²SCAN+rVV10's value. RPBE, without dispersion, has the opposite sign to r²SCAN+rVV10."}, {"quantity": "reaction energy", "definition": "The energy of the path's end less that of the reactants apart. It's negative where the step releases energy. The product is the minimum in which this path ends, and may not be the lowest.", "eV": {"r²SCAN+rVV10": -1.43, "HSE06-D3(BJ)": -1.56, "rev-vdW-DF2": -1.1, "RPBE": 0.86}, "agreement": "The slab's 3 methods with dispersion agree on the sign, and span 0.46 eV, or 32% of r²SCAN+rVV10's value. RPBE, without dispersion, has the opposite sign to r²SCAN+rVV10."}, {"quantity": "reaction energy to the lowest product found", "definition": "The same equation's energy, to the lowest product of a separate search over sites and conformers, which a learned potential proposed and DFT relaxed. No path to that product was calculated. This case's series take this value. Its route or site, before it relaxed: with the molecule's Si brought to an O atom bonded to two Hf, and its N to a Hf atom bonded to six O. In it Hf93 is bonded to N116, O105, O96, O86, O81, O72, O100 and C117; O107 is bonded to Si109, Hf83 and Hf97; Si109 is bonded to H112, H111, H110 and O107; N116 is bonded to C114, C117 and Hf93.", "eV": {"r²SCAN+rVV10": -1.64, "HSE06-D3(BJ)": -1.79, "rev-vdW-DF2": -1.33, "RPBE": 0.39}, "agreement": "The slab's 3 methods with dispersion agree on the sign, and span 0.46 eV, or 28% of r²SCAN+rVV10's value. RPBE, without dispersion, has the opposite sign to r²SCAN+rVV10."}], "notes": ["No rate is given, since the barrier or the vibrations that were calculated don't support one.", "HSE06-D3(BJ)'s exact exchange is on VASP's coarser grid (PRECFOCK = Fast). "], "states": {"about": "All of these are r²SCAN+rVV10's, unless a key names another method. An atom's number is its place in the cell, and a bonded neighbour is any atom within about 1.3 times the sum of the covalent radii, which at a saddle can be a mere contact. Energies count from the surface before the step, with any arriving gas far away. An imaginary wavenumber is from DFT's curvature along a direction that the optimiser's model gave, so its size is roughly a lower limit. Stiff vibrations are the harmonic ones above 1300 cm⁻¹, of the atoms around the reacting bonds alone. A slab's gap and edges are those of the whole thin slab at its k-points, surface states and underside included, so they aren't the material's own. Where a molecule has no bound empty level, its LUMO is a state of its box. The dipole is the whole cell's, and is positive where its positive end is on top. Bader's charges are from VASP's smooth valence density, in basins that critic2 found, and in tests lay up to 0.23 e from those of our DFT code (about 6% of Si's, and 10% of H's). ", "in_order": [{"state": "the surface before the step", "is": "a minimum", "lengths_Å": {"O107–Hf97": 1.97}, "bonded_neighbours_Å": {"Hf97": "O107 1.97, O73 1.99, O94 2.11, O76 2.24, O103 2.25, O100 2.25", "O107": "Hf97 1.97, Hf83 1.97"}, "bader_charges_e": {"Hf97": 2.62, "O107": -1.21}, "gap_eV": {"r²SCAN+rVV10": 4.52, "HSE06-D3(BJ)": 5.62}, "band_edges_from_the_vacuum_eV": {"r²SCAN+rVV10": {"highest_filled": -6.86, "lowest_empty": -2.34}, "HSE06-D3(BJ)": {"highest_filled": -7.55, "lowest_empty": -1.94}}, "dipole_e_Å": -0.01}, {"state": "the arriving gas", "is": "a molecule of SiC₆H₁₇N", "lengths_Å": {"Si109–N116": 1.72}, "stiff_vibrations_per_cm": [1367, 1401, 2144, 2209, 2221, 2992, 3025], "bonded_neighbours_Å": {"Si109": "H111 1.48, H112 1.48, H110 1.49, N116 1.72", "N116": "C114 1.47, C117 1.47, Si109 1.72"}, "bader_charges_e": {"Si109": 2.74, "N116": -1.56}, "homo_lumo_gap_eV": {"r²SCAN+rVV10": 4.94, "HSE06-D3(BJ)": 5.33}}, {"state": "the path's start", "is": "a minimum", "energy_eV": -1.49, "lengths_Å": {"Si109–O107": 1.69, "N116–Hf97": 2.41, "Si109–N116": 2.05, "O107–Hf97": 2.17}, "stiff_vibrations_per_cm": [1354, 1400, 1682, 1901, 2130, 2979, 3067], "bonded_neighbours_Å": {"Hf97": "O73 2.10, O94 2.11, O107 2.17, O76 2.20, O103 2.20, O100 2.20, N116 2.41", "O107": "Si109 1.69, Hf83 2.07, Hf97 2.17", "Si109": "H110 1.49, H112 1.53, H111 1.57, O107 1.69, N116 2.05", "N116": "C114 1.50, C117 1.50, Si109 2.05, Hf97 2.41"}, "bader_charges_e": {"Hf97": 2.66, "O107": -1.46, "Si109": 2.81, "N116": -1.33, "sum over the atoms from the gas": 0.12}, "gap_eV": {"r²SCAN+rVV10": 3.53, "HSE06-D3(BJ)": 4.45}, "dipole_e_Å": 0.17}, {"state": "the saddle", "is": "a saddle", "energy_eV": -1.41, "lengths_Å": {"Si109–O107": 1.66, "N116–Hf97": 2.21, "Si109–N116": 2.58, "O107–Hf97": 2.2}, "angles_deg": {"N116–Si109–O107": 76, "Hf97–O107–Si109": 116, "Si109–N116–Hf97": 86, "O107–Hf97–N116": 76}, "stiff_vibrations_per_cm": [1302, 1362, 1390, 2061, 2140, 2210, 2958, 3075], "bonded_neighbours_Å": {"Hf97": "O94 2.11, O103 2.19, O73 2.19, O107 2.20, O76 2.21, O100 2.24, N116 2.21", "O107": "Si109 1.66, Hf83 2.09, Hf97 2.20", "Si109": "H110 1.48, H112 1.49, H111 1.51, O107 1.66", "N116": "C114 1.48, C117 1.48, Hf97 2.21"}, "bader_charges_e": {"Hf97": 2.66, "O107": -1.49, "Si109": 2.76, "N116": -1.25, "sum over the atoms from the gas": 0.17}, "gap_eV": {"r²SCAN+rVV10": 2.77, "HSE06-D3(BJ)": 3.71}, "dipole_e_Å": 0.1}, {"state": "the path's end", "is": "a minimum", "energy_eV": -1.43, "lengths_Å": {"Si109–O107": 1.65, "N116–Hf97": 2.16, "Si109–N116": 2.91, "O107–Hf97": 2.23}, "stiff_vibrations_per_cm": [1368, 1382, 2158, 2197, 2226, 2970, 3083], "bonded_neighbours_Å": {"Hf97": "O94 2.12, O103 2.18, O76 2.21, O73 2.23, O107 2.23, O100 2.24, N116 2.16", "O107": "Si109 1.65, Hf83 2.11, Hf97 2.23", "Si109": "H110 1.48, H112 1.48, H111 1.49, O107 1.65", "N116": "C117 1.48, C114 1.48, Hf97 2.16"}, "bader_charges_e": {"Hf97": 2.65, "O107": -1.5, "Si109": 2.77, "N116": -1.25, "sum over the atoms from the gas": 0.21}, "gap_eV": {"r²SCAN+rVV10": 2.66, "HSE06-D3(BJ)": 3.61}, "dipole_e_Å": 0.17}]}, "structures": {"about": "Positions in Å of the reacting groups and the atoms that hold them, with the vacuum along +z. The slab is periodic in its plane, so two bonded atoms may be printed a cell apart. The minima and saddles are r²SCAN+rVV10's.", "the path's start": "O73 0.44 10.10 12.34; O76 -2.36 10.98 12.66; Hf83 2.17 9.07 13.18; O94 0.76 12.48 13.85; Hf97 -0.61 10.87 13.98; O100 -1.67 8.94 14.02; O103 -1.68 12.76 14.31; O107 1.12 9.85 14.79; Si109 0.69 8.85 16.08; H110 1.10 9.03 17.51; H111 1.85 7.84 15.75; H112 -0.35 7.75 15.84; C113 -3.32 10.29 16.31; C114 -2.04 9.58 16.75; C115 -2.11 9.20 18.22; N116 -0.78 10.26 16.31; C117 -0.31 11.25 17.33; C118 1.04 11.89 17.01; C119 -1.31 12.38 17.60; H120 -3.66 11.08 16.98; H121 -3.19 10.81 15.35; H122 -4.15 9.57 16.22; H123 -2.04 8.64 16.21; H124 -2.21 10.06 18.89; H125 -1.22 8.64 18.52; H126 -2.97 8.55 18.38; H127 -0.16 10.70 18.27; H128 0.97 12.56 16.15; H129 1.83 11.16 16.80; H130 1.35 12.49 17.87; H131 -1.62 12.86 16.67; H132 -2.21 12.03 18.11; H133 -0.85 13.13 18.25", "the saddle": "O73 0.41 9.98 12.37; O76 -2.37 10.95 12.69; Hf83 2.14 9.07 13.19; O94 0.73 12.45 13.79; Hf97 -0.65 10.88 14.07; O100 -1.67 8.89 14.08; O103 -1.69 12.79 14.28; O107 1.17 9.92 14.85; Si109 1.00 9.08 16.27; H110 1.20 9.84 17.53; H111 2.20 8.16 16.23; H112 -0.11 8.08 16.31; C113 -3.53 10.09 16.31; C114 -2.10 9.72 16.73; C115 -2.06 9.40 18.22; N116 -1.05 10.64 16.23; C117 -0.76 11.72 17.20; C118 0.45 12.58 16.84; C119 -1.94 12.66 17.50; H120 -4.03 10.79 16.99; H121 -3.51 10.66 15.36; H122 -4.16 9.21 16.21; H123 -1.90 8.77 16.23; H124 -2.33 10.25 18.86; H125 -1.07 9.05 18.53; H126 -2.77 8.60 18.42; H127 -0.48 11.23 18.14; H128 0.20 13.36 16.11; H129 1.29 12.00 16.44; H130 0.80 13.10 17.73; H131 -2.33 13.10 16.58; H132 -2.76 12.15 18.00; H133 -1.61 13.47 18.15", "the path's end": "O73 0.40 9.96 12.38; O76 -2.37 10.93 12.69; Hf83 2.13 9.07 13.19; O94 0.73 12.45 13.82; Hf97 -0.67 10.88 14.10; O100 -1.66 8.87 14.08; O103 -1.70 12.80 14.25; O107 1.19 9.92 14.88; Si109 1.19 9.15 16.34; H110 1.26 10.07 17.49; H111 2.42 8.31 16.37; H112 0.08 8.17 16.48; C113 -3.59 9.80 16.32; C114 -2.11 9.66 16.72; C115 -2.01 9.39 18.22; N116 -1.24 10.74 16.17; C117 -1.05 11.84 17.15; C118 0.10 12.79 16.82; C119 -2.31 12.66 17.42; H120 -4.20 10.32 17.07; H121 -3.69 10.45 15.44; H122 -4.06 8.82 16.15; H123 -1.77 8.75 16.24; H124 -2.42 10.20 18.83; H125 -0.98 9.21 18.53; H126 -2.59 8.49 18.44; H127 -0.75 11.37 18.10; H128 -0.20 13.57 16.11; H129 0.98 12.28 16.43; H130 0.39 13.32 17.74; H131 -2.69 13.11 16.50; H132 -3.11 12.05 17.85; H133 -2.09 13.46 18.14"}, "run_times": ["search for the step's paths with the learned potential PET-MAD and D3(BJ) (133 atoms): 11,158 s on 16 vCPUs (AMD EPYC).", "first guesses at the step's saddles with the learned potential PET-MAD and D3(BJ) (133 atoms): 990 s on 16 vCPUs (AMD EPYC).", "searches for saddles and their ends with a learned potential, and not DFT, 3 runs (133 atoms): 34 to 591 s each on one shared H100.", "turning groups about their bonds, with no energies: 3 s on 4 vCPUs (AMD EPYC).", "relaxations with a learned potential, and not DFT, 2 runs (133 atoms): 36 to 54 s each on one shared H100.", "checks of the proposed structures with the learned potential PET-MAD and D3(BJ), 2 runs (133 atoms): 33 to 384 s each on 8 vCPUs (AMD EPYC, Intel Xeon).", "r²SCAN+rVV10 relaxation in VASP, with the learned potential PET-MAD choosing the steps, 9 runs (108 to 133 atoms): 582 to 1,329 s each on 32 vCPUs (AMD EPYC, Intel Xeon).", "r²SCAN+rVV10 single point in VASP, after a rough start in RPBE, 12 runs (108 to 133 atoms): 408 to 741 s each on 32 vCPUs (AMD EPYC, Intel Xeon).", "r²SCAN+rVV10 relaxation of a molecule in VASP, with the learned potential PET-MAD choosing the steps (25 atoms): 618 s on 8 vCPUs (Intel Xeon).", "r²SCAN+rVV10 single point of a molecule in VASP, after a rough start in RPBE (25 atoms): 354 s on 8 vCPUs (AMD EPYC).", "r²SCAN+rVV10 search for saddles and their ends in VASP, with the learned potential PET-MAD choosing the steps, 2 runs (133 atoms): 7,975 to 14,304 s each on 32 vCPUs (AMD EPYC, Intel Xeon).", "search for the lowest product with the learned potential PET-MAD and D3(BJ) (133 atoms): 654 s on 16 vCPUs (AMD EPYC).", "rev-vdW-DF2 single point in VASP, after a rough start in RPBE, 5 runs (108 to 133 atoms): 320 to 756 s each on 16 vCPUs (AMD EPYC, Intel Xeon).", "RPBE single point in VASP, after a rough start in RPBE, 5 runs (108 to 133 atoms): 373 to 560 s each on 16 vCPUs (AMD EPYC, Intel Xeon).", "HSE06-D3(BJ) single point in VASP, after a rough start in RPBE, 5 runs (108 to 133 atoms): 1,477 to 4,978 s each on 32 vCPUs (AMD EPYC, Intel Xeon).", "rev-vdW-DF2 single point of a molecule in VASP, after a rough start in RPBE (25 atoms): 179 s on 8 vCPUs (AMD EPYC).", "RPBE single point of a molecule in VASP, after a rough start in RPBE (25 atoms): 101 s on 8 vCPUs (AMD EPYC).", "HSE06-D3(BJ) single point of a molecule in VASP, after a rough start in RPBE (25 atoms): 85 s on 8 vCPUs (AMD EPYC).", "r²SCAN+rVV10 force constants by finite differences in VASP, 4 runs (108 to 133 atoms): 6,387 to 16,238 s each on 32 vCPUs (AMD EPYC, Intel Xeon).", "r²SCAN+rVV10 force constants by finite differences in VASP (25 atoms): 5,791 s on 8 vCPUs (AMD EPYC)."]}